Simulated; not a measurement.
{"material": "amorphous SiO₂/largely crystalline HfO₂ with an oxide layer of 50% Dy and 50% Nd", "family": "dipole layers between amorphous silica and largely crystalline hafnia", "design": {"dopant": "Dy", "codopant": "Nd", "share": 50}, "added_cations_1e14_per_cm2": {"Dy": 3.63, "Nd": 3.63}, "method": "Learned potentials made this structure. NEP89 quenched the two films, and PET-MAD relaxed them, and then, with every mass set to 25 u, melted the middle of the stack at 5000 K, held it at 3200 K for 4.5 ps, cooled it to 1400 K in 9 ps and then to 100 K, and relaxed it. r²SCAN in our DFT code at 500 eV (PAW, Γ point, dipole correction) then relaxed it for up to 12 steps, towards 0.12 eV/Å. Atoms tagged 0 stayed where the potentials put them, and those tagged 2 moved as one body. The undoped stacks' and crystalline oxides' values were calculated beforehand in our DFT code, with the same PAW files. A threshold shift is the vacuum step of a blank, which is the same stack with a layer of HfO₂, less this stack's. The learned potential is poor for open 4f shells, so it melted Y in place of Dy, and only the DFT relaxation tells the two apart. There Dy is trivalent, with its 4f electrons held in the core, so their levels are left out of the gap. The learned potential is poor for open 4f shells, so it melted La in place of Nd, and only the DFT relaxation tells the two apart. There Nd is trivalent, with its 4f electrons held in the core, so their levels are left out of the gap.", "check_against_measurements": "This method missed its check: for six elements, differences between mean shifts were 0.32 V off, where 0.25 was allowed and predicting no change gives 0.44. That supports a large change's direction, and not its size. The other quantities are unchecked. Measured with Dy alone, in other stacks: about −0.25 V from a 1 nm cap, of which an unknown share reached the interface (Van Elshocht et al., Journal of Vacuum Science and Technology B 27, 209, 2009). No measured shift was compared for Nd.", "limits": "There is no silicon channel, gate metal or fixed charge, and the layer was put at the interface by hand. The potentials have no explicit long-range electrostatics. PET-MAD's energies favour large dipoles more than r²SCAN's do, so it probably exaggerates differences between layers. The slab's free faces can set its gap. The melt's height is fixed by an assumed volume for each oxide, which the added thickness mostly repeats.", "note": "This is one small glass. Its step scatters from glass to glass by 0.6 to 1.2 V, depending on the layer, so only the mean of many is a prediction. A state's shares are as our DFT code divides it among the atoms, and another division would give other shares.", "caution": "Some of these results are doubtful; see the notes after them.", "zero_of_the_shifts": "The blank only adds HfO₂ to HfO₂, which should shift nothing, yet its vacuum step lies 0.26 ± 0.05 V from that of the stack with no layer, for an unknown cause. So the zero of these shifts is unsure by about that much, and those from the blank were mostly more negative than the measured ones.", "threshold_shift_of_all_cells_V": {"mean": -0.592, "standard_error": 0.069, "cells": 128, "mean_from_the_stack_with_no_layer": -0.327}, "r2SCAN": {"vacuum_step_hafnia_less_silica_eV": -0.615, "slab_gap_eV": 4.058, "highest_filled_state_shares": {"O": 0.94, "Si": 0.0, "Hf": 0.06, "Nd": 0.0, "Dy": 0.0}, "lowest_empty_state_shares": {"O": 0.56, "Si": 0.07, "Hf": 0.04, "Nd": 0.31, "Dy": 0.02}, "threshold_shift_V": -0.476, "largest_force_left_eV_per_angstrom": 0.103, "dopants": {"Dy": {"effective_coordination_number": 5.38, "oxygen_bond_angstrom": 2.264, "share_of_its_oxygens_on_Si": 0.42, "share_of_its_oxygens_on_Hf": 0.63}, "Nd": {"effective_coordination_number": 4.64, "oxygen_bond_angstrom": 2.321, "share_of_its_oxygens_on_Si": 0.63, "share_of_its_oxygens_on_Hf": 0.42}}, "Si_O_Si_bridges": 39, "oxygens_on_one_Si": 18, "O_O_bonds": 0}, "structure_from_the_learned_potentials": {"cell_angstrom": [10.5, 10.5, 30.0], "elements": "O O O Si O O Si Si O O O O O O Si O O Si Si O O O Si O O Si Si Si Si O O O Si Si O O O O O O O O O Si O Si O O O O O O Si Si Si O Si O Si O Si O O Si O Si Si O O O O O O O Hf Hf O O O Hf O O O Hf O Hf Hf O O O O Hf O Hf O O Hf O Hf O Hf O O Hf O Hf O O O O O O Hf O O O O Hf Hf Hf O O O O O Hf O Hf O O O Hf Hf Hf O O Hf O Hf O O O O O O Nd Dy Nd Dy O O O O O Dy O O Dy O O Nd Nd O O", "tags": "01010100010011000111100111110000001010000111001100110011100000001111001121211112211112222111111121111222212212222111221122211112121121122122112111111111111111111111", "positions_angstrom": [[1.491, 1.993, 9.088], [2.261, 4.238, 10.368], [9.067, 2.102, 5.582], [3.738, 9.142, 17.216], [9.126, 8.83, 7.74], [0.503, 9.417, 16.698], [10.117, 4.784, 8.464], [3.852, 3.66, 6.751], [1.049, 8.034, 7.806], [5.548, 8.307, 10.17], [8.272, 7.332, 5.739], [5.706, 0.946, 8.309], [7.23, 2.141, 10.07], [0.344, 10.131, 9.27], [5.2, 6.271, 7.365], [8.322, 10.027, 5.544], [3.523, 3.583, 8.311], [0.559, 1.021, 10.058], [4.477, 4.826, 13.746], [1.041, 5.938, 12.082], [8.337, 3.707, 11.839], [2.605, 4.09, 5.838], [10.39, 8.672, 8.742], [1.115, 0.574, 11.575], [8.981, 6.404, 12.144], [1.884, 3.36, 13.659], [8.387, 2.197, 11.268], [0.949, 4.608, 11.192], [1.323, 4.971, 6.213], [8.034, 4.657, 5.936], [4.728, 7.453, 6.36], [4.507, 6.543, 8.813], [7.152, 0.854, 9.06], [3.943, 8.838, 6.655], [3.054, 7.894, 10.708], [4.949, 4.838, 6.661], [10.21, 4.734, 10.075], [9.481, 3.463, 7.76], [6.614, 1.457, 5.863], [8.233, 0.871, 7.841], [0.058, 4.29, 5.474], [7.371, 10.06, 9.939], [3.602, 6.16, 14.09], [4.079, 7.964, 9.504], [1.112, 4.947, 7.841], [1.286, 8.006, 6.194], [9.715, 1.824, 10.393], [3.693, 2.007, 10.544], [4.82, 10.1, 6.229], [6.773, 6.34, 7.626], [0.785, 3.426, 12.372], [9.842, 7.835, 10.038], [9.26, 3.594, 6.142], [5.319, 1.043, 6.718], [2.799, 2.909, 9.581], [3.435, 7.784, 16.437], [6.516, 9.258, 11.043], [9.29, 6.03, 7.824], [9.034, 8.709, 6.115], [0.013, 8.662, 5.466], [8.076, 6.075, 6.743], [2.578, 8.879, 5.805], [1.52, 6.485, 5.716], [8.101, 0.973, 6.218], [5.249, 9.298, 17.862], [0.709, 10.118, 12.894], [9.28, 7.882, 11.571], [10.304, 8.817, 12.411], [3.565, 8.89, 8.234], [4.25, 2.17, 6.322], [7.714, 8.389, 11.734], [8.13, 1.128, 12.426], [6.867, 5.411, 23.828], [6.983, 4.472, 17.622], [4.155, 5.648, 23.928], [0.93, 9.864, 18.757], [3.421, 0.003, 16.373], [3.309, 9.494, 21.801], [8.523, 9.796, 16.251], [4.272, 1.746, 23.967], [8.179, 0.297, 23.97], [2.166, 9.513, 13.259], [2.592, 3.109, 16.784], [8.905, 2.552, 20.106], [3.54, 1.656, 18.937], [6.936, 7.339, 23.142], [1.373, 3.604, 22.359], [5.233, 7.361, 24.361], [10.453, 3.529, 23.947], [0.554, 1.214, 17.853], [0.346, 7.424, 20.666], [3.902, 1.838, 15.916], [8.001, 4.62, 14.842], [1.904, 2.764, 18.635], [8.254, 1.287, 21.602], [5.079, 6.403, 19.281], [9.529, 9.119, 23.763], [2.296, 3.591, 20.571], [3.842, 5.093, 20.164], [8.887, 6.062, 19.38], [0.646, 5.639, 19.637], [7.996, 8.097, 24.534], [8.282, 6.221, 21.997], [9.145, 5.148, 23.522], [5.662, 1.995, 22.534], [5.49, 1.924, 19.188], [2.686, 2.155, 22.886], [4.865, 5.436, 22.113], [2.414, 4.951, 18.579], [2.301, 5.061, 23.365], [2.95, 0.038, 24.127], [8.454, 9.052, 22.053], [6.357, 3.917, 22.38], [1.208, 0.246, 20.444], [2.432, 6.277, 20.91], [5.882, 0.218, 20.251], [10.228, 6.808, 24.008], [4.144, 8.975, 23.597], [9.741, 7.818, 16.751], [9.989, 0.638, 16.06], [4.602, 3.696, 24.442], [5.463, 0.056, 24.088], [7.99, 3.336, 23.426], [5.191, 1.314, 14.357], [7.74, 1.541, 18.841], [8.912, 7.734, 20.535], [7.676, 3.832, 20.83], [9.356, 1.84, 23.304], [5.182, 3.539, 20.298], [0.177, 0.391, 23.915], [8.341, 1.884, 15.684], [6.943, 3.47, 15.959], [6.799, 0.156, 22.462], [7.054, 6.221, 18.54], [7.771, 7.44, 17.173], [2.848, 7.389, 23.823], [1.658, 0.259, 22.394], [10.474, 3.657, 19.215], [1.265, 6.866, 22.616], [5.77, 8.81, 22.194], [0.059, 2.144, 21.689], [0.071, 5.136, 21.854], [0.807, 8.835, 22.73], [9.509, 9.08, 18.954], [10.411, 0.314, 14.122], [3.755, 0.888, 12.474], [4.692, 8.807, 20.106], [2.298, 5.833, 16.35], [9.761, 5.206, 13.875], [2.824, 9.111, 18.63], [5.715, 10.008, 12.202], [0.524, 6.694, 17.872], [5.581, 5.186, 12.619], [1.18, 4.354, 14.708], [7.394, 9.765, 18.289], [7.039, 8.094, 19.735], [5.05, 4.044, 15.084], [2.467, 7.407, 12.68], [3.349, 3.824, 13.051], [5.552, 2.086, 17.098], [7.194, 0.227, 14.161], [7.112, 5.39, 11.142], [2.323, 1.908, 14.241], [10.355, 6.873, 15.158]]}, "structure_after_r2SCAN": {"cell_angstrom": [10.5, 10.5, 30.0], "elements": "O O O Si O O Si Si O O O O O O Si O O Si Si O O O Si O O Si Si Si Si O O O Si Si O O O O O O O O O Si O Si O O O O O O Si Si Si O Si O Si O Si O O Si O Si Si O O O O O O O Hf Hf O O O Hf O O O Hf O Hf Hf O O O O Hf O Hf O O Hf O Hf O Hf O O Hf O Hf O O O O O O Hf O O O O Hf Hf Hf O O O O O Hf O Hf O O O Hf Hf Hf O O Hf O Hf O O O O O O Nd Dy Nd Dy O O O O O Dy O O Dy O O Nd Nd O O", "tags": "01010100010011000111100111110000001010000111001100110011100000001111001121211112211112222111111121111222212212222111221122211112121121122122112111111111111111111111", "positions_angstrom": [[1.491, 1.993, 9.088], [2.266, 4.257, 10.307], [9.067, 2.102, 5.582], [3.642, 9.179, 16.872], [9.126, 8.83, 7.74], [0.414, 9.493, 16.385], [10.117, 4.784, 8.464], [3.852, 3.66, 6.751], [1.049, 8.034, 7.806], [5.592, 8.291, 10.112], [8.272, 7.332, 5.739], [5.706, 0.946, 8.309], [7.24, 2.173, 10.03], [0.341, 10.137, 9.227], [5.2, 6.271, 7.365], [8.322, 10.027, 5.544], [3.523, 3.583, 8.311], [0.553, 1.025, 10.014], [4.461, 4.819, 13.581], [1.038, 5.964, 11.997], [8.366, 3.678, 11.856], [2.605, 4.09, 5.838], [10.39, 8.672, 8.742], [1.159, 0.577, 11.489], [8.938, 6.402, 12.054], [1.872, 3.354, 13.53], [8.391, 2.182, 11.242], [0.963, 4.628, 11.128], [1.323, 4.971, 6.213], [8.034, 4.657, 5.936], [4.728, 7.453, 6.36], [4.507, 6.543, 8.813], [7.152, 0.854, 9.06], [3.943, 8.838, 6.655], [3.086, 7.933, 10.718], [4.949, 4.838, 6.661], [10.187, 4.736, 10.061], [9.481, 3.463, 7.76], [6.614, 1.457, 5.863], [8.233, 0.871, 7.841], [0.058, 4.29, 5.474], [7.371, 10.063, 9.928], [3.584, 6.126, 13.978], [4.098, 7.967, 9.504], [1.112, 4.947, 7.841], [1.286, 8.006, 6.194], [9.708, 1.818, 10.35], [3.718, 2.007, 10.512], [4.82, 10.1, 6.229], [6.773, 6.34, 7.626], [0.759, 3.428, 12.261], [9.837, 7.828, 10.015], [9.26, 3.594, 6.142], [5.319, 1.043, 6.718], [2.803, 2.899, 9.577], [3.308, 7.88, 16.02], [6.516, 9.248, 11.024], [9.29, 6.03, 7.824], [9.034, 8.709, 6.115], [0.013, 8.662, 5.466], [8.076, 6.075, 6.743], [2.578, 8.879, 5.805], [1.52, 6.485, 5.716], [8.101, 0.973, 6.218], [5.172, 9.318, 17.477], [0.723, 10.141, 12.796], [9.273, 7.892, 11.544], [10.344, 8.804, 12.355], [3.565, 8.89, 8.234], [4.25, 2.17, 6.322], [7.734, 8.446, 11.745], [8.103, 1.065, 12.325], [6.82, 5.538, 23.429], [6.859, 4.484, 17.438], [4.107, 5.775, 23.529], [0.859, 9.867, 18.436], [3.3, 0.075, 16.113], [3.262, 9.623, 21.402], [8.428, 9.86, 15.913], [4.224, 1.872, 23.568], [8.131, 0.424, 23.571], [2.178, 9.559, 13.189], [2.588, 3.241, 16.493], [8.891, 2.662, 19.719], [3.553, 1.793, 18.549], [6.889, 7.466, 22.742], [1.325, 3.731, 21.96], [5.186, 7.488, 23.962], [10.405, 3.656, 23.548], [0.521, 1.283, 17.537], [0.305, 7.6, 20.242], [3.875, 1.889, 15.736], [7.98, 4.782, 14.753], [1.856, 2.843, 18.3], [8.212, 1.407, 21.209], [5.006, 6.534, 18.89], [9.482, 9.246, 23.364], [2.26, 3.708, 20.185], [3.798, 5.221, 19.785], [8.842, 6.172, 18.993], [0.597, 5.759, 19.266], [7.948, 8.224, 24.135], [8.234, 6.348, 21.598], [9.098, 5.275, 23.122], [5.615, 2.122, 22.135], [5.493, 2.056, 18.868], [2.638, 2.282, 22.487], [4.818, 5.562, 21.714], [2.354, 5.085, 18.219], [2.253, 5.188, 22.966], [2.902, 0.164, 23.728], [8.407, 9.179, 21.654], [6.309, 4.044, 21.98], [1.184, 0.391, 20.032], [2.378, 6.401, 20.528], [5.854, 0.302, 19.836], [10.181, 6.935, 23.608], [4.097, 9.102, 23.198], [9.674, 7.882, 16.384], [9.924, 0.732, 15.815], [4.555, 3.823, 24.043], [5.415, 0.183, 23.688], [7.942, 3.462, 23.027], [5.109, 1.339, 14.156], [7.744, 1.629, 18.471], [8.854, 7.843, 20.144], [7.642, 3.93, 20.428], [9.309, 1.967, 22.905], [5.126, 3.675, 19.964], [0.13, 0.518, 23.516], [8.287, 1.955, 15.392], [6.927, 3.529, 15.749], [6.751, 0.282, 22.063], [6.994, 6.315, 18.182], [7.712, 7.45, 16.763], [2.801, 7.516, 23.424], [1.611, 0.386, 21.995], [10.44, 3.781, 18.816], [1.217, 6.993, 22.217], [5.722, 8.936, 21.795], [0.013, 2.275, 21.289], [0.029, 5.273, 21.439], [0.759, 8.962, 22.331], [9.398, 9.188, 18.568], [10.402, 0.428, 13.924], [3.704, 0.82, 12.395], [4.643, 8.868, 19.725], [2.159, 5.924, 16.062], [9.737, 5.131, 13.7], [2.76, 9.122, 18.301], [5.654, 9.973, 12.152], [0.484, 6.858, 17.534], [5.543, 5.189, 12.442], [1.134, 4.33, 14.57], [7.296, 9.888, 17.947], [6.976, 8.18, 19.357], [5.078, 4.022, 14.874], [2.428, 7.441, 12.681], [3.315, 3.836, 12.912], [5.601, 2.047, 16.805], [7.074, 0.266, 14.059], [7.148, 5.323, 11.067], [2.304, 1.894, 14.066], [10.433, 6.886, 14.865]]}, "notes_on_the_results": {"known_limit": "Where our DFT code holds a lanthanide's 4f shell in the core, it uses pslibrary's PAW files with an added f projector. That projector was set by agreement with VASP, so a repeat in VASP isn't wholly independent. "}, "run_times": ["melt and quench of 2 cells with the learned potential PET-MAD, 64 runs (164 atoms): 3,372 to 6,911 s each on 4 vCPUs (AMD EPYC).", "r²SCAN relaxation in our DFT code, 128 runs (164 atoms): 130 to 1,704 s each on 16 vCPUs (AMD EPYC, Intel Xeon).", "HSE06 single point in our DFT code, 4 runs (164 atoms): 450 to 790 s each on 16 vCPUs (AMD EPYC)."]}